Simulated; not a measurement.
{"formula": "Ba2PdPt3As4", "space_group": "P-4m2", "property": "band gap", "method": {"name": "HSE06, without phonons or spin–orbit coupling", "program": "dft", "known_error": "In our tests HSE06 closed several narrow gaps, of up to 0.3 eV, and an optical one of 0.75 eV. A zero can also be false where the real crystal has a lower symmetry."}, "structure": {"cell": {"a": 4.576, "c": 10.051}, "sites": [["Ba", "2g", 0, 0.5, 0.2512], ["Pd", "1a", 0, 0, 0], ["Pt", "1b", 0.5, 0.5, 0], ["Pt", "2g", 0, 0.5, 0.6107], ["As", "1c", 0.5, 0.5, 0.5], ["As", "1d", 0, 0, 0.5], ["As", "2g", 0, 0.5, 0.8735]], "relaxed_in": "r²SCAN", "starting_structure": "a calculated one from the Alexandria database"}, "values": {"band_gap_eV": 0.0, "band_gap_with_spin_orbit_eV": null}, "ground_state": {"method": "r²SCAN", "program": "dft", "energy_above_hull_meV_per_atom": 49, "band_gap_eV": 0.0, "band_gap_with_spin_orbit_eV": 0.0, "magnetic_order": "none"}, "notes_on_the_results": {"notes": ["HSE06 with spin–orbit coupling wasn't run, since so plain a metal would have no gap with it either."]}, "run_times": {"this_property": ["HSE06 single point with band energies (10 atoms, 72 k-points, bands at 5 k-points): 35 s on 16 vCPUs (AMD EPYC)."]}}